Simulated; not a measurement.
{"formula": "In2Bi3", "space_group": "P1", "property": "plasma frequency and Fermi velocity", "method": {"name": "r²SCAN+rVV10", "program": "The DFT code and BoltzTraP2 26.3.1", "known_error": "In our tests on 28 metals, its plasma frequencies missed the measured ones by 13% in the median and were mostly too high, most of all in the magnets Fe and FeSn, at 1.7 and 2.6 times the measured."}, "notes": ["BoltzTraP2 interpolated the bands from 2708 irreducible k-points. The sums over the Fermi surface are at 300 K, without spin–orbit coupling. The plasma frequency is Drude's, unscreened. All electrons are taken to have one mean free path λ, which isn't calculated. Correlations that make electrons heavier are left out."], "structure": {"cell": {"a": 7.029, "b": 6.887, "c": 8.133, "alpha": 103.12, "beta": 103.87, "gamma": 116.83}, "sites": [["In", "1a", 0, 0, 0], ["In", "1a", 0.0287, 0.893, 0.4917], ["In", "1a", 0.1758, 0.5415, 0.7837], ["In", "1a", 0.6429, 0.1463, 0.2775], ["Bi", "1a", 0.1789, 0.7069, 0.2005], ["Bi", "1a", 0.1778, 0.3627, 0.3904], ["Bi", "1a", 0.4259, 0.113, 0.8863], ["Bi", "1a", 0.6092, 0.6437, 0.0788], ["Bi", "1a", 0.702, 0.5184, 0.6037], ["Bi", "1a", 0.7394, 0.0564, 0.6757]], "relaxed_in": "r²SCAN+rVV10", "starting_structure": "a calculated one from the Alexandria database"}, "values": {"plasma_frequency_eV": 3.93, "rms_fermi_velocity_1e5_m_per_s": 6.25, "resistivity_times_mean_free_path_1e-16_ohm_m2": 21.5, "lowest_plasma_frequency_eV": 3.53, "highest_plasma_frequency_eV": 4.5, "resistivity_times_mean_free_path_along_best_axis_1e-16_ohm_m2": 17.3, "resistivity_times_mean_free_path_along_worst_axis_1e-16_ohm_m2": 25.9}, "ground_state": {"method": "r²SCAN+rVV10", "program": "dft", "energy_above_hull_meV_per_atom": 114, "magnetic_order": "none"}, "notes_on_the_results": {"notes": ["The plasma frequency is 4.50 eV at 9° from [1−10], 3.69 at 12° from the normal to the ab plane and 3.53 at 16° from [110], with a root mean square of 3.93. On their own k-mesh, these sums have 0.48 states per eV and atom at the Fermi level.", "The resistivity times λ is 17.3 × 10⁻¹⁶ Ω m² at 17° from a, 23.1 at 8° from the normal to the ab plane and 25.9 at 17° from [110], with a harmonic mean of 21.5.", "The remaining notes are on the crystal's structure and ground state.", "The crystal's structure is within 0.1 Å of space group Cc."]}, "run_times": {"this_property": ["r²SCAN+rVV10 single point with band energies, 8 runs (10 atoms, 180 k-points): from 23 s (bands at 123 k-points) to 2.7 min (bands at 1,354 k-points) on 16 vCPUs, summing to 9.5 min.", "BoltzTraP2, band interpolation and Boltzmann transport, 4 runs (10 atoms, 6 bands): from 4 s (123 irreducible k-points) to 37 s (2,708 irreducible k-points) on 4 vCPUs (AMD EPYC), summing to 54 s.", "Together these used 2.6 vCPU-hours."]}}